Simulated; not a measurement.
{"formula": "CaTiO3", "space_group": "Pm-3m", "property": "relaxed structure and ground state", "method": {"name": "r²SCANh", "program": "dft", "in_general": "The crystal is relaxed with density functional theory in a plane-wave PAW code, using r²SCANh, a hybrid of r²SCAN with a tenth of exact exchange, with spin. DFT starts from a learned potential's guess (PET-MAD or PET-OMat) where that lies near the starting structure, and from the starting structure too where the guess goes far. A few collinear magnetic orders are tried wherever a moment survives, and the relaxation keeps the starting symmetry unless such an order lowers it. All this is at 0 K, for perfectly ordered crystals, without zero-point energy, spin–orbit coupling, a Hubbard U or long-range dispersion forces. Here r²SCAN relaxes each crystal first and searches its magnetic orders. r²SCANh then relaxes it again on a coarser k-mesh, and its energy is corrected to the usual mesh by the change that r²SCAN shows between the two. That leaves an error of about 2 meV per atom in an insulator, and up to 20 in a metal. Where both functionals give a crystal no moments and a gap of over 0.15 eV, and r²SCAN shows that the coarser mesh displaces its structure, that is corrected in the same way."}, "structure": {"cell": {"a": 3.842}, "sites": [["Ca", "1a", 0, 0, 0], ["Ti", "1b", 0.5, 0.5, 0.5], ["O", "3c", 0, 0.5, 0.5]], "relaxed_in": "r²SCANh", "starting_structure": "a calculated one from the Materials Project", "before_relaxation": {"space_group": "Pm-3m", "cell": {"a": 3.889}, "sites": [["Ca", "1a", 0, 0, 0], ["Ti", "1b", 0.5, 0.5, 0.5], ["O", "3c", 0, 0.5, 0.5]]}}, "values": {"volume_Å3_per_atom": 11.34, "density_g_per_cm3": 3.98, "band_gap_eV": 3.18, "least_direct_gap_eV": 3.66, "magnetic_order": "none"}, "notes_on_the_results": {"notes": ["Relaxed CaTiO₃: space group Pm-3m, 5 atoms in the primitive cell, 11.34 Å³ per atom, 3.98 g/cm³", "Neighbours: Ca has 12 O at 2.72 Å [CaO₁₂ cuboctahedron]. Ti has 6 O at 1.92 Å [TiO₆ octahedron]. O has 2 Ti at 1.92 Å (180° apart) and 4 Ca at 2.72 Å. The shortest Ca–Ti distance is 3.33 Å, Ca–Ca 3.84 Å and Ti–Ti 3.84 Å.", "Formation energy: −3.411 eV per atom, from fcc Ca (space group Fm-3m), hcp Ti (space group P6_3/mmc) and O₂ molecules.", "Magnetism: no moments.", "r²SCAN had relaxed the crystal to 11.43 Å³ per atom.", "Band gap (r²SCANh): 3.18 eV, indirect, from R to Γ. The least direct gap is 3.66 eV, at Γ. On this structure r²SCAN's gap is 2.34 eV, and its least direct gap is 2.81 eV."], "on_the_method": {"caveats": ["At room temperature the crystal is orthorhombic, so a measurement may be of that form and not of this one."]}}, "run_times": {"this_calculation": ["r²SCAN single point, 4 runs (5 atoms): from 3 s (256 k-points, spin-polarised) to 5 s (686 k-points) on 4 vCPUs, summing to 14 s.", "r²SCAN relaxation (5 atoms, 256 k-points, 4 steps): 3 s on 4 vCPUs (AMD EPYC).", "r²SCANh relaxation (5 atoms, 5×5×5 k-mesh, 4 steps): 7 s on 16 vCPUs (AMD EPYC).", "r²SCAN single point with band energies, 2 runs (5 atoms, 256 k-points): 5 s (bands at 72 k-points) and 6 s (bands at 16 k-points) on 4 vCPUs (Intel Xeon).", "r²SCANh single point (5 atoms, 256 k-points): 12 s on 16 vCPUs (Intel Xeon).", "Together these used 6.9 vCPU-minutes."]}}